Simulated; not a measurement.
{"formula": "SrCaO2", "space_group": "P4/mmm", "property": "Seebeck coefficient against doping and temperature", "of": {"carriers": "electrons"}, "method": {"name": "Boltzmann equation at a constant relaxation time, on HSE06's bands with spin–orbit coupling, as our own script fitted them to its levels and r²SCAN's", "program": "The DFT code and BoltzTraP2 26.3.1", "known_error": "In our only tests with gaps over 1 eV in r²SCAN, on three oxides and TiCoSb, whose gaps reach 2.2 eV, it fell short of all 14 measured coefficients, typically by a third."}, "notes": ["BoltzTraP2 interpolated the bands from 321 k-points that symmetry leaves distinct, and misses further points near the edges by about 1 meV.", "Each mass is that of one parabolic band with as many electrons and the same conductivity or Seebeck coefficient.", "The values without an axis are for grains of all orientations side by side.", "While one sign of carrier conducts, the coefficient depends on how the relaxation time changes with energy, and not on its length. The second set of values has scattering in proportion to the density of states, which in doped crystals missed measurements by more, nearly always falling short, and sometimes had the wrong sign.", "The highest power factor is sought among the dopings of 10¹⁷ to 10²¹ per cm³ that give the coefficient the carriers' own sign, and leave the Fermi level within 0.5 eV of the gap.", "Doping only moves the Fermi level in the static crystal's bands, which is crude at 10²¹ per cm³. Phonon drag and polarons are left out, and whether the crystal can be so doped or so heated isn't calculated.", "The remaining notes are on the crystal's structure and ground state.", "The gap in r²SCAN is typically 20 to 30% too narrow, by our tests."], "caution": "The crystal's structure or ground state is in some doubt; see the notes after the results.", "structure": {"cell": {"a": 3.534, "c": 4.993}, "sites": [["Sr", "1a", 0, 0, 0], ["Ca", "1d", 0.5, 0.5, 0.5], ["O", "1b", 0, 0, 0.5], ["O", "1c", 0.5, 0.5, 0]], "relaxed_in": "r²SCAN", "starting_structure": "a calculated one from the Materials Project"}, "values": {"net_doping_per_cm3": [1e+18, 1e+19, 1e+20, 1e+21], "seebeck_coefficient_microvolt_per_K": {"300 K": [-522, -326, -145, -38], "600 K": [-612, -414, -222, -73], "900 K": [-664, -466, -272, -105]}, "seebeck_coefficient_with_scattering_by_density_of_states_microvolt_per_K": {"300 K": [-470, -277, -109, -23], "600 K": [-564, -367, -180, -48], "900 K": [-618, -420, -228, -73]}, "seebeck_coefficient_by_axis_microvolt_per_K": {"a": {"300 K": [-521, -325, -144, -37], "600 K": [-611, -414, -222, -73], "900 K": [-664, -466, -272, -105]}, "c": {"300 K": [-524, -327, -145, -38], "600 K": [-612, -415, -223, -74], "900 K": [-665, -467, -272, -105]}}, "conductivity_over_relaxation_time_1e18_per_ohm_m_s": {"300 K": [0.052, 0.52, 5.2, 50], "600 K": [0.051, 0.51, 5.1, 50], "900 K": [0.051, 0.51, 5.1, 49]}, "conductivity_over_relaxation_time_by_axis_1e18_per_ohm_m_s": {"a": {"300 K": [0.052, 0.52, 5.2, 50], "600 K": [0.052, 0.52, 5.2, 50], "900 K": [0.051, 0.51, 5.1, 49]}, "c": {"300 K": [0.051, 0.51, 5.1, 50], "600 K": [0.051, 0.51, 5.1, 50], "900 K": [0.051, 0.51, 5.1, 49]}}, "fermi_level_above_the_conduction_band_bottom_eV": {"300 K": [-0.09, -0.03, 0.06, 0.29], "600 K": [-0.23, -0.12, 0.02, 0.28], "900 K": [-0.4, -0.22, -0.03, 0.27]}, "conductivity_mass_in_electron_masses": {"300 K": [0.54, 0.54, 0.54, 0.56], "600 K": [0.55, 0.55, 0.55, 0.57], "900 K": [0.55, 0.55, 0.55, 0.57]}, "seebeck_mass_in_electron_masses": {"300 K": [1.2, 1.2, 1.2, 1.3], "600 K": [1.2, 1.3, 1.3, 1.3], "900 K": [1.3, 1.3, 1.3, 1.3]}, "highest_power_factor_over_relaxation_time_1e10_W_per_m_K2_s": {"300 K": 11, "600 K": 31, "900 K": 56}, "doping_at_that_power_factor_per_cm3": {"300 K": 1e+20, "600 K": 3e+20, "900 K": 6e+20}, "seebeck_coefficient_at_that_power_factor_microvolt_per_K": {"300 K": -132, "600 K": -133, "900 K": -133}, "gap_of_these_bands_eV": 4.9}, "ground_state": {"method": "r²SCAN", "program": "dft", "energy_above_hull_meV_per_atom": 54, "magnetic_order": "none"}, "notes_on_the_results": {"notes": ["The bands are r²SCAN's, corrected by a fit to HSE06's own levels at 64 k-points. Near the edges the fit misses a point that is left out of it by about 2 meV, on average.", "The bands have a gap of 4.90 eV, against a gap of 3.83 eV in r²SCAN with spin–orbit coupling.", "Within 0.3 eV of their bottom, the conduction bands have minima at Γ (one valley) and at M (one valley, shared by 2 bands). Valleys with a barrier of under 15 meV between them count as one.", "The remaining notes are on the crystal's structure and ground state.", "Another structure of this formula, one from Alexandria in space group R-3m, lies 26 meV per atom below the crystal."]}, "run_times": {"this_property": ["r²SCAN+SOC single point with band energies, 3 runs (4 atoms, 150 k-points): from 10 s (bands at 16 k-points) to 18 s (bands at 103 k-points) on 4 vCPUs (Intel Xeon), summing to 44 s.", "r²SCAN+SOC single point with band energies (4 atoms, 150 k-points, bands at 179 k-points): 8 s on 16 vCPUs (Intel Xeon).", "Gaussian-process model of a hybrid's correction to the bands, 3 runs: 1 to 2 s each on 4 vCPUs (AMD EPYC), summing to 5 s.", "HSE06+SOC single point with band energies, 2 runs (4 atoms, 72 k-points, light settings): 10 s (bands at 28 k-points) and 12 s (bands at 20 k-points) on 16 vCPUs (AMD EPYC).", "BoltzTraP2, band interpolation and Boltzmann transport (4 atoms, 8 bands, 321 irreducible k-points): 7 s on 4 vCPUs (AMD EPYC).", "BoltzTraP2, band interpolation and search for valleys (4 atoms, 8 bands, 321 irreducible k-points): 4 s on 4 vCPUs (AMD EPYC).", "Together these used 12 vCPU-minutes."]}}